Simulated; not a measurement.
{"formula": "Sc(NH3)Cl3", "space_group": "P-1", "property": "Seebeck coefficient against doping and temperature", "of": {"carriers": "electrons"}, "method": {"name": "Boltzmann equation at a constant relaxation time, on r²SCAN's bands with spin–orbit coupling and without rVV10", "program": "The DFT code and BoltzTraP2 26.3.1", "known_error": "In our only tests with gaps over 1 eV in r²SCAN, on three oxides and TiCoSb, whose gaps reach 2.2 eV, it fell short of all 14 measured coefficients, typically by a third. Our checks add no k-points between the lines that a note describes, so a value can occasionally be off by several times what they show, above all where many bands cross near an edge, as in a supercell."}, "notes": ["Each mass is that of one parabolic band with as many electrons and the same conductivity or Seebeck coefficient.", "The values without an axis are for grains of all orientations side by side. In so low a symmetry the axes are the conductivity's principal ones, which are found anew at each doping and temperature.", "While one sign of carrier conducts, the coefficient depends on how the relaxation time changes with energy, and not on its length. The second set of values has scattering in proportion to the density of states, which in doped crystals missed measurements by more, nearly always falling short, and sometimes had the wrong sign.", "Doping only moves the Fermi level in the static crystal's bands, which is crude at 10²¹ per cm³. Phonon drag and polarons are left out, and whether the crystal can be so doped or so heated isn't calculated.", "The remaining notes are on the crystal's structure and ground state.", "The gap in r²SCAN+rVV10 is typically 20 to 30% too narrow, by our tests."], "caution": "Some of these results are doubtful; see the notes after them.", "structure": {"cell": {"a": 6.924, "b": 9.06, "c": 9.141, "alpha": 72.44, "beta": 78.03, "gamma": 78.82}, "sites": [["Sc", "2i", 0.0834, 0.1948, 0.4386], ["Sc", "2i", 0.3999, 0.3087, 0.0503], ["N", "2i", 0.2918, 0.2866, 0.5353], ["N", "2i", 0.2982, 0.7983, 0.0425], ["H", "2i", 0.1843, 0.7729, 0.0036], ["H", "2i", 0.2756, 0.4062, 0.4997], ["H", "2i", 0.2674, 0.2569, 0.6541], ["H", "2i", 0.2681, 0.762, 0.1613], ["H", "2i", 0.2842, 0.9177, 0.0134], ["H", "2i", 0.4386, 0.2488, 0.5034], ["Cl", "2i", 0.0889, 0.4212, 0.2019], ["Cl", "2i", 0.1061, 0.955, 0.6633], ["Cl", "2i", 0.2087, 0.6786, 0.434], ["Cl", "2i", 0.2272, 0.1912, 0.9241], ["Cl", "2i", 0.4, 0.08, 0.2863], ["Cl", "2i", 0.4137, 0.5503, 0.8299]], "relaxed_in": "r²SCAN+rVV10", "starting_structure": "a measured one from the Crystallography Open Database"}, "values": {"net_doping_per_cm3": [1e+18, 1e+19, 1e+20, 1e+21], "seebeck_coefficient_microvolt_per_K": {"300 K": [-714, -516, -318, -125], "600 K": [-776, -577, -379, -181], "900 K": [-813, -614, -416, -218]}, "seebeck_coefficient_with_scattering_by_density_of_states_microvolt_per_K": {"300 K": [-663, -465, -268, -81], "600 K": [-745, -546, -348, -154], "900 K": [-794, -596, -398, -203]}, "seebeck_coefficient_by_axis_microvolt_per_K": {"best conducting": {"300 K": [-723, -525, -327, -133], "600 K": [-783, -584, -386, -188], "900 K": [-817, -619, -420, -222]}, "second": {"300 K": [-704, -505, -308, -114], "600 K": [-763, -564, -366, -167], "900 K": [-812, -613, -415, -220]}, "third": {"300 K": [-697, -499, -301, -110], "600 K": [-762, -564, -365, -167], "900 K": [-794, -596, -397, -197]}}, "conductivity_over_relaxation_time_1e18_per_ohm_m_s": {"300 K": [0.0041, 0.041, 0.4, 3.2], "600 K": [0.0021, 0.021, 0.21, 1.8], "900 K": [0.0014, 0.014, 0.14, 1.3]}, "conductivity_over_relaxation_time_by_axis_1e18_per_ohm_m_s": {"best conducting": {"300 K": [0.0074, 0.074, 0.72, 6.0], "600 K": [0.0041, 0.041, 0.4, 3.6], "900 K": [0.0028, 0.028, 0.28, 2.6]}, "second": {"300 K": [0.0026, 0.026, 0.26, 1.9], "600 K": [0.0012, 0.012, 0.12, 1.0], "900 K": [0.0008, 0.008, 0.079, 0.71]}, "third": {"300 K": [0.0022, 0.022, 0.22, 1.6], "600 K": [0.001, 0.01, 0.1, 0.85], "900 K": [0.00065, 0.0065, 0.064, 0.56]}}, "fermi_level_above_the_conduction_band_bottom_eV": {"300 K": [-0.16, -0.1, -0.04, 0.03], "600 K": [-0.39, -0.27, -0.15, -0.02], "900 K": [-0.62, -0.45, -0.27, -0.08]}, "conductivity_mass_in_electron_masses": {"300 K": [6.9, 6.9, 7.1, 8.9], "600 K": [13, 13, 13, 16], "900 K": [20, 20, 20, 22]}, "seebeck_mass_in_electron_masses": {"300 K": [5.5, 5.5, 5.5, 4.8], "600 K": [4.4, 4.4, 4.4, 4.1], "900 K": [3.9, 3.9, 3.9, 3.7]}, "highest_power_factor_over_relaxation_time_1e10_W_per_m_K2_s": {"300 K": 6.0, "600 K": 6.0, "900 K": 6.1}, "doping_at_that_power_factor_per_cm3": {"300 K": 5e+20, "600 K": 8e+20, "900 K": 1e+21}, "seebeck_coefficient_at_that_power_factor_microvolt_per_K": {"300 K": -189, "600 K": -197, "900 K": -218}, "gap_of_these_bands_eV": 4.16}, "ground_state": {"method": "r²SCAN+rVV10", "program": "dft", "energy_above_hull_meV_per_atom": 0, "magnetic_order": "none"}, "notes_on_the_results": {"notes": ["The electrons are so heavy that they may hop rather than move in bands, which the calculation assumes.", "The bands have a gap of 4.16 eV, against a gap of 4.17 eV without spin–orbit coupling.", "Within 0.3 eV of their bottom, the conduction bands have minima at a point near k = (−0.1, 0.1, 0.12) (2 valleys) and at the zone-boundary point k = (0, 0.5, 0) (one valley, 0.19 eV higher). Here k is in the reciprocal axes of the conventional cell. Valleys with a barrier of under 15 meV between them count as one. Where two bands cross, the interpolation can make the crossing look like a valley.", "The sums count the calculated bands' states within 1.2 eV of the band edges, with BoltzTraP2's limit on the Fermi function's argument (fd._FD_XMAX) set to 60. For the second set, our script finds the mean squared velocity at each energy in bins of 0.005 meV, on up to eight randomly shifted k-meshes.", "BoltzTraP2 interpolated the bands from 868 k-points that symmetry leaves distinct, and misses further points near the edges by about 1 meV. The crystal's lattice planes lie up to 8.6 Å apart, so each k-point near a band edge was put on a line of 16 across the zone, at right angles to those planes. As a check, the sums were repeated with lines of half as many, and with a Fourier series that is smoother from one line to the next, each time with other random shifts. That changes the given tables of Seebeck coefficients and conductivities by 2% or less, with a coefficient's size taken as at least 86 μV/K and at most 500.", "The highest power factor is sought among the dopings of 10¹⁷ to 10²¹ per cm³ that give the coefficient the carriers' own sign, and leave the Fermi level within 0.5 eV of the gap. At 900 K it is still rising at one of those limits."]}, "run_times": {"this_property": ["r²SCAN single point, 2 runs (32 atoms): 10 s (24 k-points) and 17 s (80 k-points) on 16 vCPUs (AMD EPYC).", "r²SCAN single point with band energies, 3 runs (32 atoms, 24 k-points): from 11 s (bands at 30 k-points) to 26 s (bands at 94 k-points) on 16 vCPUs (AMD EPYC), summing to 50 s.", "r²SCAN+SOC single point with band energies, 2 runs (32 atoms, 24 k-points): 1.7 min (bands at 42 k-points) and 2.0 min (bands at 141 k-points) on 16 vCPUs (Intel Xeon).", "r²SCAN+SOC single point with band energies, 4 runs (32 atoms, 24 k-points): from 4.2 min to 6.8 min (both of those: bands at 181 k-points) on 16 vCPUs (Intel Xeon), summing to 22 min.", "BoltzTraP2, band interpolation and Boltzmann transport, 3 runs (32 atoms, 29 bands): from 31 s (436 irreducible k-points) to 40 s (868 irreducible k-points) on 4 vCPUs (AMD EPYC), summing to 1.8 min.", "BoltzTraP2, band interpolation and search for valleys (32 atoms, 29 bands, 151 irreducible k-points): 2 s on 4 vCPUs (AMD EPYC).", "Together these used 7.4 vCPU-hours."]}}